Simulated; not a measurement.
{"material": "amorphous Sn₅₈Ga₂₂Al₂₀ oxide", "nominal_atomic_percent": {"Al": 7.17, "Ga": 7.89, "O": 64.16, "Sn": 20.79}, "how_its_cells_were_made": "The learned potential PET-MAD-S 1.6 cooled 6 melts of about 101 atoms (starting temperature 3200 to 3700 K) at 71 to 81 K/ps, with its pressure corrected to DFT's, to 45% of their starting temperature, and then to 300 K in a few ps. VASP, in r²SCAN+rVV10 without spin, then relaxed each glass's atoms and volume at 0 K. Springs kept the hot anions from pairing. So fast a quench leaves more disorder than a real glass has, and the composition may really crystallise or unmix.", "cells": 6, "density": {"method": "The volume that VASP's r²SCAN+rVV10 gave after the learned potential's quench.", "known_error": "It was 4% from the measured density (root mean square) in 45 oxide glasses and dense films.", "g_per_cm3": 5.81}, "thermal_conductivity": {"method": "Calculated by the harmonic theory of Allen and Feldman, in r²SCAN+rVV10 without spin, by our plane-wave PAW DFT code. That relaxed each cell's atoms again at its volume, to 0.003 eV/Å, and found its force constants by perturbation theory, at 500 eV and Γ. They were interpolated to 4×4×4 wavevectors, with the long-ranged forces of the Born charges. A mode's diffusivity sums its couplings to the others by the heat flux, and we gave that sum's delta function a Gaussian's standard deviation of 1.1 to 1.2 meV, which is four spacings of the lower half of the modes. The modes have Bose–Einstein statistics, and the structure is frozen at every temperature. Anharmonicity, the long free paths of sound waves, any electrons' heat and a film's interfaces are left out.", "known_error": "It usually reads low, and it failed its check on films. For about 55 bulk oxide glasses at room temperature, it gave a median 0.8 of the measured value, and 0.65 to 1.1 for eight in ten. About a quarter of those were measured as diffusivities, which we multiplied by our own heat capacities. For 19 oxide and nitride films the median was 0.8 too, but that range was 0.5 to 1.6, and it predicted the changes between one laboratory's films no better than assuming none. In–Zn and In–Ga–Zn oxides read 0.45 to 0.75, and no oxide of Hf or Zr could be checked. Other temperatures are nearly unchecked, and the cold values can be much lower still, as Si₃N₄'s was at 100 K.", "numerical_tests": "In tests on three to fourteen oxide cells each, other k-points, a higher cutoff or HSE06 moved the value at 300 K by under 2%. Twice the atoms moved Al₂O₃'s by 2%, and SiO₂'s by −1 ± 8%. VASP's force constants, with our own sum, agreed within 3% in two cells.", "at_300_k_w_per_m_k": 0.848, "its_standard_error_over_the_cells": 0.02, "by_cell_at_300_k_w_per_m_k": {"1": 0.876, "2": 0.846, "3": 0.875, "4": 0.868, "5": 0.762, "6": 0.858}, "thermal_diffusivity_at_300_k_mm2_per_s": 0.339, "by_temperature_w_per_m_k": {"100 K": 0.426, "150 K": 0.588, "200 K": 0.704, "250 K": 0.788, "300 K": 0.848, "400 K": 0.923, "500 K": 0.965, "600 K": 0.99}}, "minimum_thermal_conductivity": {"method": "Cahill and Pohl's formula, for comparison, with the speeds of sound from Voigt's averages of VASP's r²SCAN+rVV10 elastic constants. For those a learned potential proposed how the ions follow a strain.", "known_error": "For about 75 oxides and nitrides, the value at 300 K was a median 1.0 times the measured one, and 0.7 to 1.6 for eight in ten. Such cells' Young's moduli average about a fifth under the measured ones, so the speeds are probably a tenth low.", "longitudinal_and_transverse_speeds_km_per_s": [5.65, 2.98], "at_300_k_w_per_m_k": 1.1, "at_high_temperature_w_per_m_k": 1.2}, "thermodynamics": {"method": "Our harmonic sums over the same r²SCAN+rVV10 modes of our DFT code, at constant volume.", "known_error": "They weren't checked against measurements. They leave out anharmonicity, expansion, the glass transition and the configurational entropy.", "heat_capacity_j_per_g_k": {"100 K": 0.166, "150 K": 0.257, "200 K": 0.33, "250 K": 0.387, "300 K": 0.43, "400 K": 0.485, "500 K": 0.517, "600 K": 0.537}, "vibrational_entropy_at_300_k_j_per_k_and_mole_of_atoms": 18.1, "zero_point_energy_mev_per_atom": 73.5}, "vibrations": {"method": "Our sums over the same harmonic r²SCAN+rVV10 modes and Allen–Feldman diffusivities of our DFT code, with the cells pooled. A participation ratio is 1 where all atoms share a mode's energy equally.", "known_error": "They weren't checked against measurements. In four cells of various glasses, VASP's wavenumbers agreed within about 5 cm⁻¹ (root mean square). So small a cell describes the lowest band poorly, and overstates a localised mode's participation ratio.", "columns": ["per cent of the modes", "their mean diffusivity in mm²/s", "per cent of the conductivity at 300 K", "their mean participation ratio at Γ", "per cent of the infrared intensity at Γ, by the Born charges of every cell"], "by_wavenumber_per_cm": {"0 to 50": [1.1, 1.085, 4.7, 0.15, 0.2], "50 to 100": [5.7, 0.572, 12.9, 0.24, 0.8], "100 to 150": [8.7, 0.457, 15.6, 0.29, 1.7], "150 to 200": [8.9, 0.414, 14.1, 0.36, 3.1], "200 to 250": [8.8, 0.36, 11.6, 0.4, 5.0], "250 to 300": [8.1, 0.307, 8.7, 0.41, 7.1], "300 to 350": [6.9, 0.264, 6.0, 0.39, 7.7], "350 to 400": [6.0, 0.234, 4.3, 0.34, 7.9], "400 to 450": [5.9, 0.235, 4.0, 0.31, 8.4], "450 to 500": [6.3, 0.253, 4.2, 0.31, 10.6], "500 to 550": [6.2, 0.251, 3.8, 0.3, 9.6], "550 to 600": [5.6, 0.246, 3.1, 0.27, 10.3], "600 to 650": [5.3, 0.23, 2.4, 0.24, 9.2], "650 to 700": [4.8, 0.225, 2.0, 0.22, 6.2], "700 to 750": [4.4, 0.188, 1.3, 0.17, 4.7], "750 to 800": [3.7, 0.132, 0.7, 0.11, 3.1], "800 to 850": [2.3, 0.099, 0.3, 0.07, 2.8], "850 to 900": [1.0, 0.06, 0.1, 0.04, 1.3], "900 to 950": [0.2, 0.007, 0.0, 0.02, 0.2], "950 to 1000": [0.1, 0.009, 0.0, 0.02, 0.1]}}, "dielectric_response": {"method": "Perturbation theory in r²SCAN+rVV10 by our DFT code, on a shifted 2×2×2 mesh, with the ions' part from the harmonic modes at Γ. One soft mode can dominate that part in a cell, so these are medians over every cell.", "known_error": "These weren't themselves checked against measurements. In 356 oxide cells both constants were a median 2% above those of a method in VASP, whose static constant erred by about 25% against measured oxides. That one was 1.6 to 1.8 times too high for five of nine films with much La or Zr, and only 0.4 to 0.6 of the four highest measured constants, those of Nb₂O₅, SrTa₂O₆, LaLuO₃ and a bismuth borate.", "electronic_dielectric_constant": 3.92, "static_dielectric_constant": 14.0, "mean_born_charges_e": {"Al": 2.98, "Ga": 3.08, "O": -2.03, "Sn": 4.04}}, "run_times": ["r²SCAN+rVV10 relaxation, perturbation theory with a field and Allen–Feldman sums in our DFT code, 6 runs (98 to 103 atoms): 477 to 673 s each on 16 vCPUs (AMD EPYC, Intel Xeon)."]}